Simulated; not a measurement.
{"formula": "Sr2BiF", "space_group": "Cmce", "property": "electric field gradients and quadrupole couplings", "method": {"name": "r²SCAN+rVV10", "program": "dft", "known_error": "In our tests on 74 crystals, 83 quadrupole couplings of various elements lay typically 10% from the measured ones, and within 25% four times in five, though small ones can be far off."}, "notes": ["The gradients are for atoms at rest. Vzz is the tensor's principal value of largest size. A coupling is the size of eQVzz/h, for the isotope's tabulated quadrupole moment Q (Stone, IAEA, INDC(NDS)-0833, 2021, and for Bi arXiv:2503.19488). A site's number counts its element's sites in the structure's order. The gradients are calculated with harder PAW data than usual, which can change the gradients at elements other than Bi by about a tenth.", "Spin–orbit coupling is left out, which can move the gradients at and beside Bi. In our tests it moved some heavy elements' by next to nothing, and Bi's in Bi₂Se₃ by over half.", "The remaining notes are on the crystal's structure and ground state.", "Without spin–orbit coupling, the gap in r²SCAN+rVV10 of a compound of Pb, Bi or Po can be far wider than the real one, as it is in PbTe and Bi₂Te₃.", "With spin–orbit coupling a gap in r²SCAN+rVV10 is usually too narrow, so it needn't be nearer the real one than the gap without."], "values": {"sites": {"Sr1": {"Vzz_1e21_V_per_m2": 3.35, "asymmetry": 0.78, "isotope": "87Sr", "quadrupole_coupling_size_MHz": 24.7, "highest_NQR_line_MHz": 3.9}, "Sr2": {"Vzz_1e21_V_per_m2": 4.86, "asymmetry": 0.46, "isotope": "87Sr", "quadrupole_coupling_size_MHz": 35.8, "highest_NQR_line_MHz": 5.87}, "Bi": {"Vzz_1e21_V_per_m2": -13.0, "asymmetry": 0.09, "Vzz_axis": "at 14° to its shortest bond (to Sr)", "isotope": "209Bi", "quadrupole_coupling_size_MHz": 132, "highest_NQR_line_MHz": 22.1}, "F": {"Vzz_1e21_V_per_m2": -0.77, "asymmetry": 0.65}}}, "structure": {"cell": {"a": 7.237, "b": 14.183, "c": 9.511}, "sites": [["Sr", "8e", 0.25, 0.148, 0.25], ["Sr", "8f", 0, 0.1166, 0.609], ["Bi", "8f", 0, 0.1651, 0.9413], ["F", "8f", 0, 0.0569, 0.3632]], "relaxed_in": "r²SCAN+rVV10", "starting_structure": "a calculated one from the Alexandria database"}, "ground_state": {"method": "r²SCAN+rVV10", "program": "dft", "energy_above_hull_meV_per_atom": 99, "magnetic_order": "none"}, "notes_on_the_results": {"notes": ["Among the atoms of Bi, Vzz lies along 2 different directions.", "By Löwdin's projections, Bi's p orbital along the axis of Vzz holds 1.35 electrons, and the two across it 1.32 each on average. These counts move charge from anions to cations, so they compare only between sites with like neighbours, and to about 0.03 electron. In our tests an imbalance of under 0.2 electron followed the gradient poorly."]}, "run_times": {"this_property": ["r²SCAN+rVV10 single point with electric field gradients (16 atoms, 90 k-points, 800 eV cutoff): 32 s on 16 vCPUs (AMD EPYC).", "r²SCAN+rVV10 single point (16 atoms, 90 k-points): 18 s on 16 vCPUs (AMD EPYC).", "Together these used 13 vCPU-minutes."]}}